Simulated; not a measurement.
{"formula": "Cs4HfTe4", "space_group": "I-42m", "property": "Bader charges", "method": {"name": "r²SCAN+rVV10, with Bader's analysis of the density", "program": "our DFT code", "known_error": "In our tests on over 100 crystals, our DFT code's and VASP's mean charges of an element differed by 0.01 e in the median, and by about 0.3 e at most, in perchlorates, where our DFT code's match a calculation with all the electrons."}, "notes": ["A Bader charge is not an oxidation state: in a salt it's usually smaller, and in an alloy it also counts how the atoms share the space.", "Our own script averages the atoms' charges, and gives any maximum of the density on a bond between two like atoms of a non-metal or metalloid to those atoms.", "The values leave out spin–orbit coupling.", "The remaining notes are on the crystal's structure and ground state.", "The gap in r²SCAN+rVV10 is typically 20 to 30% too narrow, by our tests.", "With spin–orbit coupling a gap in r²SCAN+rVV10 is usually too narrow, so it needn't be nearer the real one than the gap without."], "values": {"mean_charges_e": {"Cs": 0.77, "Hf": 1.73, "Te": -1.2}, "mean_basin_volumes_Å3": {"Cs": 43.1, "Hf": 17.1, "Te": 61.9}}, "structure": {"cell": {"a": 7.672, "c": 15.241}, "sites": [["Cs", "8i", 0.1961, 0.1961, 0.3574], ["Hf", "2a", 0, 0, 0], ["Te", "8i", 0.203, 0.203, 0.1049]], "relaxed_in": "r²SCAN+rVV10", "starting_structure": "a calculated one from the Alexandria database"}, "ground_state": {"method": "r²SCAN+rVV10", "program": "our DFT code", "energy_above_hull_meV_per_atom": 32, "magnetic_order": "none"}, "notes_on_the_results": {"notes": ["The basins leave out 3% of the cell, where the density is under 0.001 electrons per bohr³.", "The remaining notes are on the crystal's structure and ground state.", "The crystal lies 32 meV per atom above another structure of this formula, one built by analogy with a form of Cs₄HfO₄, in space group P2_1/c."]}, "run_times": {"this_property": ["Our DFT code, r²SCAN+rVV10 single point with Bader charges (9 atoms, 5×5×5 k-mesh): 72 s on 4 vCPUs (Intel Xeon)."]}}